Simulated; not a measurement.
{"formula": "RbAuBr3", "space_group": "C2/m", "property": "spin–orbit splittings at the band edges", "method": {"name": "r²SCAN with spin–orbit coupling", "program": "dft", "known_error": "In our tests on 11 semiconductors with no atom heavier than tellurium, r²SCAN's split-off energies were typically 5% under the measured ones (in Carrier and Wei, arXiv:cond-mat/0403409), while its gaps are usually too narrow, and its spin splittings have had only one test against measurement (Sakano et al., arXiv:1205.3005)."}, "notes": ["The bands, and so the gap, were made self-consistent with spin–orbit coupling, with no atom moved.", "The crystal has an inversion, which with time reversal keeps every level twofold, so no band's spins are split.", "Coordinates of k are in the reciprocal axes of the conventional cell."], "caution": "Some of these results are doubtful; see the notes after them.", "structure": {"cell": {"a": 12.751, "b": 7.342, "c": 8.022, "beta": 120.32}, "sites": [["Rb", "4i", 0.2656, 0, 0.7676], ["Au", "2a", 0, 0, 0], ["Au", "2d", 0, 0.5, 0.5], ["Br", "4i", 0.279, 0, 0.3467], ["Br", "8j", 0.0308, 0.2382, 0.8082]], "relaxed_in": "r²SCAN+rVV10", "starting_structure": "a measured one from the Crystallography Open Database"}, "values": {"r²SCAN_gap_without_the_coupling_eV": 0.43, "r²SCAN_gap_with_the_coupling_eV": 0.38, "valence_top_at": "near k = (0.5, 0, −0.42)", "conduction_bottom_at": "near k = (0, 0.5, 0)", "valence_spin_splitting_meV": 0, "valence_spin_splitting_coefficient_α_eV_Å": 0, "conduction_spin_splitting_meV": 0, "conduction_spin_splitting_coefficient_α_eV_Å": 0}, "ground_state": {"method": "r²SCAN+rVV10", "program": "dft", "energy_above_hull_meV_per_atom": 0, "magnetic_order": "none"}, "notes_on_the_results": {"notes": ["In so narrow a gap the coupling may have inverted the bands, which this calculation doesn't check.", "Without the coupling, neither edge is a threefold level that lies clear of the other bands, so no split-off energy is given.", "The remaining notes are on the crystal's structure and ground state.", "In r²SCAN+rVV10, a gap as narrow as this crystal's is often half the real one, or less."]}, "run_times": {"this_property": ["r²SCAN single point, 2 runs (10 atoms): 6 s (3×3×3 k-mesh) and 13 s (120 k-points) on 4 vCPUs (AMD EPYC).", "r²SCAN single point with band energies (10 atoms, 72 k-points, bands at 115 k-points): 12 s on 16 vCPUs (AMD EPYC).", "r²SCAN single point with band energies, 2 runs (10 atoms, 72 k-points): 10 s (bands at 11 k-points) and 12 s (bands at 20 k-points) on 4 vCPUs (AMD EPYC).", "r²SCAN+SOC single point with band energies (10 atoms, 48 k-points, with a search for the band edges over many further k-points): 16 s on 16 vCPUs (AMD EPYC).", "Together these used 10 vCPU-minutes."]}}